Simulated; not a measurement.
{"formula": "Bi2Mo3O12", "space_group": "P2_1/c", "property": "the electronic and static permittivities, Born charges and optical vibrations at Γ", "method": {"name": "the dielectric response, starting from the crystal as relaxed in B3LYP", "program": "our DFT code", "run_in": "B3LYP", "by_quantity": ["birefringence: B3LYP, of the electrons alone, at long wavelengths; in size", "refractive index: B3LYP, of the electrons alone, at long wavelengths"], "in_general": "Perturbation theory gives the electronic permittivity and, except in most magnets, the Born charges. Where it can't take the ground state's functional, another stands in. Harmonic vibrations give the ions' part. Against measurements, r²SCAN's electronic permittivity was typically 5% off (HSE06's 2%), at worst 31% high or 66% low, and the top frequency 3%. Across 120 crystals, r²SCAN's static permittivity was typically 4% off below 20, and 21% above. Our DFT code gives the electrons' response and force constants. A repeat uses VASP. Our own scripts take slopes where runs give only forces or Berry phases, impose symmetry and sum rules, find the modes, and apply Gonze and Lee's formulas.", "caveats": ["Our DFT code calculated the response to a field and the vibrations at Γ by perturbation theory in B3LYP, for the relaxed crystal. The force constants come from a coarser k-mesh than usual, and are corrected by the change that r²SCAN shows between the two. The field's k-mesh was a little too coarse. So the response is corrected by two thirds of the change that r²SCAN shows from that mesh to a converged one, since HSE06's electronic permittivity changed by about that share in our tests.", "Those differ slightly, which adds to the error of any difference between the runs, and can by itself fail a check."]}, "values": {"electronic_permittivity": 4.31, "static_permittivity": 21.3, "refractive_index": 2.075, "birefringence": 0.142, "lowest_optical_vibration_at_Γ_in_cm⁻¹": 26, "highest_vibration_at_Γ_without_the_longitudinal_shift_in_cm⁻¹": 1009, "highest_vibration_at_Γ_with_the_longitudinal_shift_in_cm⁻¹": 1009}, "structure": {"cell": {"a": 7.819, "b": 11.812, "c": 12.199, "beta": 113.38}, "sites": [["Bi", "4e", 0.086, 0.1326, 0.4083], ["Bi", "4e", 0.2549, 0.6352, 0.7468], ["Mo", "4e", 0.0352, 0.6116, 0.4183], ["Mo", "4e", 0.2683, 0.1377, 0.8042], ["Mo", "4e", 0.4267, 0.6482, 0.1129], ["O", "4e", 0.0488, 0.2092, 0.8053], ["O", "4e", 0.0596, 0.0563, 0.2379], ["O", "4e", 0.1265, 0.2075, 0.0757], ["O", "4e", 0.1285, 0.5502, 0.5759], ["O", "4e", 0.1674, 0.0681, 0.6691], ["O", "4e", 0.2203, 0.6956, 0.1497], ["O", "4e", 0.2199, 0.6948, 0.4272], ["O", "4e", 0.305, 0.5709, 0.9838], ["O", "4e", 0.3109, 0.037, 0.91], ["O", "4e", 0.3689, 0.2039, 0.4175], ["O", "4e", 0.4654, 0.0474, 0.282], ["O", "4e", 0.4955, 0.1885, 0.799]], "relaxed_in": "B3LYP", "starting_structure": "a calculated one from the Materials Project"}, "notes_on_the_results": {"notes": ["Our DFT code calculated the response to a field and the vibrations at Γ by perturbation theory in B3LYP, for the relaxed crystal. The force constants come from a coarser k-mesh than usual, and are corrected by the change that r²SCAN shows between the two. The field's k-mesh was a little too coarse. So the response is corrected by two thirds of the change that r²SCAN shows from that mesh to a converged one, since HSE06's electronic permittivity changed by about that share in our tests. Uncorrected, its mean is 4.24.", "Electronic permittivity ε∞, with the ions held: 4.09 along b, and from 4.14 to 4.68 in the plane of a and c, with a mean of 4.31. Well below the gap and above the vibrations, the mean gives a refractive index of 2.075, and the birefringence is 0.142.", "Born charges in e, as means over directions, with their range over an element's sites: Bi +4.89 to +4.96, Mo +4.83 to +5.59, O −2.75 to −1.23.", "Static permittivity, with the ions free and the cell held: 15.5 along b, and from 14.0 to 34.6 in the plane of a and c, with a mean of 21.3. Of the 17.0 that the ions add to the mean, 3.52 comes from the vibration at 86 cm⁻¹ (kinetic energy 35% Mo, 33% O and 32% Bi) and 1.44 from that at 73 cm⁻¹ (42% Mo, 30% O and 28% Bi). The lowest vibration that adds 0.1 or more is at 34 cm⁻¹ (39% Mo, 31% Bi and 30% O), and adds 0.52. The polar vibrations' mean frequency, weighted by what each adds and taken over inverse squares, is 91 cm⁻¹.", "Optical vibrations at Γ, without the longitudinal shift, run from 26 to 1009 cm⁻¹, and number 201. The lowest one's kinetic energy is 60% Bi, 22% Mo and 18% O, and the highest one's 87% O and 13% Mo. With the field that a long polar wave brings, the polar vibrations reach 1007 cm⁻¹ at most, so the highest frequency is still the 1009 of one that isn't polar."]}, "run_times": {"this_calculation": ["Our DFT code, B3LYP DFPT Γ-point phonons with their ground state (68 atoms, 4 k-points): 4.8 h on 32 vCPUs (AMD EPYC).", "Our DFT code, r²SCAN DFPT Γ-point phonons with their ground state, 2 runs (68 atoms): 3.8 min (4 k-points) and 8.8 min (12 k-points) on 16 vCPUs (Intel Xeon).", "Our DFT code, B3LYP single point (68 atoms, 4 k-points): 51 s on 16 vCPUs (AMD EPYC).", "Our DFT code, B3LYP DFPT permittivity and Born charges with their ground state (68 atoms, 4 k-points): 23 min on 32 vCPUs (AMD EPYC).", "Our DFT code, r²SCAN DFPT permittivity and Born charges with their ground state (68 atoms, 4 k-points): 8.6 min on 16 vCPUs (Intel Xeon).", "Our DFT code, r²SCAN DFPT permittivity and Born charges with their ground state (68 atoms, 12 k-points, further k-points of its own for the field's response): 2.2 min on 16 vCPUs (Intel Xeon).", "Together these used 173 vCPU-hours."]}}